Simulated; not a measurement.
{"formula": "Ni2Al2Si", "space_group": "Pmmn", "property": "optical response and colour of a metal", "method": {"name": "r²SCAN", "program": "dft", "known_error": "In our tests on 21 metals, its reflectance near 633 nm missed the measured one by 4 percentage points in the median, but by 19 to 28 in copper, TiN and AuAl₂, and in an earlier test by 38 in VN."}, "notes": ["The spectrum is that of independent particles, without local fields or spin–orbit coupling. The free electrons' damping isn't calculated, but taken as 0.1 eV. The transitions between bands are smeared by 0.1 eV, and their lifetimes, which would smooth peaks and dips, are left out.", "A reflectance is a flat surface's at normal incidence, and the colour is that of its mirror reflection in daylight. They and ε are means over polarisations. The film is free-standing and has that mean ε, and the sunlight is AM1.5G. The sphere is far smaller than the wavelength, and a value for a range is a mean over photon energy. The dip is the lowest clear local minimum from 390 to 750 nm, and its place is only rough.", "The lowest plasmon is taken as the first energy at which ε₁ rises through zero with an ε₂ under 2, or under 5 if that zero is sharp. The strongest peak of energy loss can lie far higher. Over 8 eV ε₁ often grazes zero, so the plasmon can be many eV wide, and another zero could have counted. Its energy hasn't been tested against measurement."], "structure": {"origin_choice": 2, "cell": {"a": 3.907, "b": 3.992, "c": 8.348}, "sites": [["Ni", "2a", 0.25, 0.25, 0.0064], ["Ni", "2a", 0.25, 0.25, 0.3237], ["Al", "2b", 0.25, 0.75, 0.1765], ["Al", "2b", 0.25, 0.75, 0.5037], ["Si", "2b", 0.25, 0.75, 0.8289]], "relaxed_in": "r²SCAN", "starting_structure": "a calculated one from the Alexandria database"}, "values": {"unscreened_plasma_energy_of_free_electrons_eV": 5.85, "least_unscreened_plasma_energy_over_polarisations_eV": 4.4, "polarisation_of_plasmon_and_onset": "along a", "lowest_plasmon_eV": 18.64, "interband_onset_eV": null, "reflectance_percent": {"450 nm": 43, "550 nm": 39, "633 nm": 37, "650 nm": 40}, "permittivity_at_633_nm": {"ε1": 1.1, "ε2": 7.0}, "dip_in_reflectance": {"wavelength_nm": 600, "reflectance_percent": 34}, "interband_ε2": {"0.5 eV": 32, "0.75 eV": 21, "1 eV": 18, "1.25 eV": 19, "1.5 eV": 11, "2 eV": 6.8, "3 eV": 14, "5 eV": 9.4}, "colour_CIELAB": {"L*": 68, "a*": -2, "b*": -6, "C*": 6}, "sunlight_absorbed_by_an_opaque_piece_percent": 42, "daylight_through_a_10_nm_film_percent": 40, "width_of_hyperbolic_range_eV": 0.0, "absorption_of_a_small_sphere_in_water_um2_per_um3": {"400 to 700 nm": 17, "700 to 1350 nm": 8.1}, "mean_interband_ε2_from_800_to_2500_nm": 19}, "ground_state": {"method": "r²SCAN", "program": "dft", "energy_above_hull_meV_per_atom": 57, "magnetic_order": "none"}, "notes_on_the_results": {"notes": ["The free electrons' plasma energy is 5.85 eV (6.6 along a, 6.3 along b and 4.4 along c). The plasmon is given for light polarised along a, where the crystal conducts best. That polarisation's ε₁ first rises through zero at 1.86 eV, but with an ε₂ of 5.5 that is too damped to count as a plasmon. The lowest zero that is sharp, or has little loss, is the plasmon at 18.64 eV.", "Up to 8 eV, the mean ε₂ of the transitions between bands has a local peak of 15 at 3.4 eV. For light polarised along a, the ε₂ of the transitions between bands is already over 1 at 0.3 eV, the lowest energy that is looked at, so no onset is given. A clear window, in which it stays under 1 just above the plasmon, is looked for only where the plasmon lies under 5 eV.", "At 633 nm, by axis, ε is 2.7 + 6.5i along a, −3.3 + 6.6i along b and 4.0 + 8.0i along c. Depending on the polarisation, it reflects 29% along a, 49% along b and 32% along c, a contrast of 20 points.", "Between 0.5 and 5 eV, a small sphere of it in water absorbs with its most prominent peak at 1.79 eV, where its cross-section for each volume is 22 μm² per μm³ and ε is −2.1 + 5.3i for the polarisation that absorbs most. By 5 eV that cross-section has risen further, to 52. The sphere's plasmon needs ε₁ near −3.5 and a small ε₂.", "From 3.45 eV to 4.65 eV, ε₁ is negative for one polarisation and positive for another, and that is the widest of several such stretches. But to count as hyperbolic it has to be larger in size than ε₂ in both, and no such range is 0.05 eV wide. Within that stretch it comes nearest at 4.40 eV, where ε is 1.7 + 12i along a, 2.1 + 11i along b and −1.5 + 11i along c.", "The remaining notes are on the crystal's structure and ground state.", "The crystal lies 57 meV per atom above another structure of this formula, one from our own calculations in space group P3m1."]}, "run_times": {"this_property": ["r²SCAN single point with independent-particle optics (10 atoms, 448 k-points, 224-point k-mesh for the optics, 110 bands, k·p interpolation between the k-points): 2.0 min on 4 vCPUs (Intel Xeon)."]}}